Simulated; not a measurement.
{"formula": "SrAl2(PO4)2F2", "space_group": "P2_12_12_1", "property": "vacancy", "of": {"defect": "O vacancy", "site": ["O", "4a", 0.214, 0.5262, 0.9528], "charge": 0}, "method": {"name": "r²SCAN supercell, relaxed in a fixed cell", "program": "dft", "known_error": "In 25 pure metals the vacancy's energy was 0.3 eV from the measured one on average and up to 1.1 eV off, and O's in twelve oxides 0.8 eV and up to 1.9; no alloy or metallic compound was checked, and of magnetic compounds only two oxides, whose O vacancies were 0.3 and 0.9 eV too high."}, "notes": ["It is in a supercell of 120 atoms that repeats every 9.3 Å.", "In the compound the chemical potential of O is at most its element's, and wherever it is lower, the vacancy costs less by as much.", "Only the neutral defect was calculated, though in a crystal with a gap a charged one may cost less.", "An element's sites are numbered in the order in which the structure lists them.", "The remaining notes are on the crystal's structure and ground state.", "The gap in r²SCAN is typically 20 to 30% too narrow, by our tests."], "structure": {"cell": {"a": 4.668, "b": 12.029, "c": 12.206}, "sites": [["Sr", "4a", 0.2473, 0.0042, 0.2633], ["Al", "4a", 0.0054, 0.1439, 0.5021], ["Al", "4a", 0.2475, 0.2499, 0.1067], ["P", "4a", 0.0278, 0.5345, 0.4993], ["P", "4a", 0.2459, 0.2599, 0.7165], ["O", "4a", 0.0118, 0.8058, 0.7188], ["O", "4a", 0.0324, 0.7936, 0.2933], ["O", "4a", 0.092, 0.1055, 0.0948], ["O", "4a", 0.0983, 0.6045, 0.6026], ["O", "4a", 0.1305, 0.6424, 0.1494], ["O", "4a", 0.1506, 0.1618, 0.644], ["O", "4a", 0.2003, 0.9518, 0.9593], ["O", "4a", 0.214, 0.5262, 0.9528], ["F", "4a", 0.0165, 0.2919, 0.9937], ["F", "4a", 0.2145, 0.2632, 0.4614]], "relaxed_in": "r²SCAN", "starting_structure": "a measured one from the Crystallography Open Database"}, "values": {"formation_energy_with_its_atom_put_in_its_element_eV": 5.13, "the_same_with_no_atom_moved_eV": 5.71, "element_as": "O₂ molecules", "change_of_net_moment_muB": 0.0}, "ground_state": {"method": "r²SCAN", "program": "dft", "energy_above_hull_meV_per_atom": 0, "magnetic_order": "none"}, "notes_on_the_results": {"notes": ["Of the sites that DFT relaxed, the cheapest is O8.", "Relaxing moves the nearest atom, P, by 0.22 Å inwards.", "The crystal's gap in r²SCAN is 6.32 eV, and the vacancy leaves 2.0 electrons in it, about 1.3 eV above the valence band.", "A learned potential (PET-OMat) gave DFT its first guesses, and found no other low minimum by pushing the atoms around this vacancy. Also relaxed: O2, 0.21 eV higher (its largest move is Sr's 0.33 Å and its highest filled level lies about 1.5 eV above the valence band); O3, 0.26 eV higher (its largest move is P's 0.23 Å and its highest filled level lies about 1.5 eV above the valence band); O6, 0.27 eV higher (its largest move is P's 0.21 Å and its highest filled level lies about 1.5 eV above the valence band); O5, 0.32 eV higher; O7, 0.35 eV higher; O1, 0.37 eV higher; O4, 0.43 eV higher."]}, "run_times": {"this_property": ["The learned potential PET-OMat, relaxations of a supercell with a vacancy (119 atoms, 8 defect positions): 4.4 min on 16 vCPUs (Intel Xeon).", "r²SCAN relaxation in a fixed cell, 10 runs (4 k-points): from 19 s (119 atoms, 6 steps) to 61 s (119 atoms, 5 steps) on 16 vCPUs, summing to 7.3 min.", "r²SCAN single point, 28 runs: from 10 s (119 atoms, 4 k-points) to 61 s (119 atoms, 4 k-points, spin-polarised) on 16 vCPUs, summing to 18 min.", "r²SCAN single point (60 atoms, 8 k-points): 57 s on 4 vCPUs (Intel Xeon).", "Together these used 7.9 vCPU-hours.", "Its runs, timed or not, include those on the perfect crystal, but not any shared ones behind its element's energy."]}}